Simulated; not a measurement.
{"formula": "Ti5NbAl2", "space_group": "I4/mmm", "property": "magnetic ground state among collinear orders", "method": {"name": "r²SCAN", "program": "dft", "known_error": "On metals with no moment on V to Ni or in an f shell in our tests, it told rightly whether a magnet has a net moment or is an antiferromagnet in 4 of 7, gave moments to 7 of 18 that have no magnetic order, and made weak magnets' moments several times too large. Its competing phases and elements may have used any of our builds. Put on one zero, their energies agreed within 0.13 meV per atom in nine of ten, but about one magnetic run in fifty ended in another state."}, "notes": ["The moments are spins alone, and a site's is that within a sphere whose radius is about 0.4 of its atom's shortest bond.", "A label such as Ti1 counts that element's sites, in the structure's order.", "r²SCAN can give a metal moments that are too large, or that the real one lacks, and can choose the wrong order."], "caution": "Some of these results are doubtful; see the notes after them.", "values": {"magnetic_order": "antiferromagnetic", "kind_of_order_is_decided_in_this_method": true, "net_moment_μB_per_formula_unit": 0.0, "site_moments_μB": {"Ti1": [1.02, -1.02], "Ti2": [0.31, -0.31], "Nb": [0.25, -0.25]}, "list_of_orders": [{"order": "the ground state's order (spins opposed in none of the Ti1–Ti1 pairs at 4.64 Å and all at 7.09 Å)", "energy_meV_per_magnetic_atom": -11.7}, {"order": "spins opposed in none of the Ti1–Ti1 pairs at 4.64 Å and half at 7.09 Å", "energy_meV_per_magnetic_atom": -5.9}, {"order": "parallel spins", "energy_meV_per_magnetic_atom": 0}, {"order": "spins opposed in half of the Ti1–Ti1 pairs at 4.64 Å and half at 7.09 Å", "energy_meV_per_magnetic_atom": 53}, {"order": "spins opposed in all of the Ti1–Ti1 pairs at 4.64 Å and half at 7.09 Å", "energy_meV_per_magnetic_atom": 95}]}, "structure": {"cell": {"a": 4.639, "c": 12.582}, "sites": [["Ti", "2a", 0, 0, 0], ["Ti", "8g", 0, 0.5, 0.1235], ["Nb", "2b", 0, 0, 0.5], ["Al", "4e", 0, 0, 0.2508]], "relaxed_in": "r²SCAN", "starting_structure": "a calculated one from the Alexandria database"}, "ground_state": {"method": "r²SCAN", "program": "dft", "energy_above_hull_meV_per_atom": 73}, "notes_on_the_results": {"notes": ["By their coarse meshes of k-points, the list's energies can be several meV off.", "Spins are parallel out to 6.56 Å, and opposed in all of the Ti1–Ti1 pairs at 7.09 Å and in none at 9.28 Å. That leaves out the Ti atoms with smaller moments. The spins form alternating (001) layers, 6.3 Å apart.", "This is the lowest state found from six collinear starts. The list's distances and energies, per magnetic atom, are from rougher runs with fewer k-points, on the structure relaxed from parallel spins. With the full k-points, and relaxed only where that promised a gain, this state lies 9.8 meV per magnetic atom below parallel spins. Relaxing this order promised next to no gain, so its structure is the one to which the parallel start relaxed. The list leaves out the state without moments, which lies at +157. The atoms that count as magnetic here are 1/5 of the Ti."]}}